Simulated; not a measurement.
{"formula": "MgPt2P", "space_group": "Pnma", "property": "electric field gradients and quadrupole couplings", "method": {"name": "r²SCAN", "program": "dft", "known_error": "In our tests on 74 crystals, 83 quadrupole couplings of various elements lay typically 10% from the measured ones, and within 25% four times in five, though small ones can be far off."}, "notes": ["The gradients are for atoms at rest. Vzz is the tensor's principal value of largest size. A coupling is the size of eQVzz/h, for the isotope's tabulated quadrupole moment Q (Stone, IAEA, INDC(NDS)-0833, 2021).", "Spin–orbit coupling is left out, which can move the gradients at and beside Pt. In our tests it moved some heavy elements' by next to nothing, and Bi's in Bi₂Se₃ by over half."], "caution": "Some of these results are doubtful; see the notes after them.", "structure": {"cell": {"a": 6.72, "b": 6.792, "c": 5.509}, "sites": [["Mg", "4c", 0.0151, 0.25, 0.1557], ["Pt", "8d", 0.2045, 0.0426, 0.5701], ["P", "4c", 0.3646, 0.25, 0.8682]], "relaxed_in": "r²SCAN", "starting_structure": "a calculated one from the Alexandria database"}, "values": {"sites": {"Mg": {"Vzz_1e21_V_per_m2": 1.47, "asymmetry": 0.08, "Vzz_axis": "at 75° to its shortest bond (to Pt)", "isotope": "25Mg", "quadrupole_coupling_size_MHz": 7.09, "highest_NQR_line_MHz": 2.12}, "Pt": {"Vzz_1e21_V_per_m2": null}, "P": {"Vzz_1e21_V_per_m2": 3.37, "asymmetry": 0.9}}}, "ground_state": {"method": "r²SCAN", "program": "dft", "energy_above_hull_meV_per_atom": 93, "magnetic_order": "none"}, "notes_on_the_results": {"notes": ["In 10²¹ V/m², Vzz comes out as +10.9 (asymmetry 0.52) at Pt. That isn't given as a value, since it's what is left of large parts that cancel, on which our codes have disagreed.", "Among the atoms of Mg, Vzz lies along 2 different directions.", "At P, a coarser mesh of k-points may change the gradient by up to a quarter, or by 0.04 × 10²¹ V/m² where it is small.", "Where the asymmetry is near 1, Vzz's sign and axis say little."]}, "run_times": {"this_property": ["r²SCAN single point with electric field gradients, 2 runs (16 atoms): 8 s (360 k-points) and 21 s (756 k-points) on 16 vCPUs (Intel Xeon)."]}}